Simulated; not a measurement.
{"material": "amorphous SiO₂/largely crystalline HfO₂ with an oxide layer of Ga", "family": "dipole layers between amorphous silica and largely crystalline hafnia", "design": {"dopant": "Ga", "codopant": null, "share": 50}, "added_cations_1e14_per_cm2": {"Ga": 7.26}, "method": "Learned potentials made this structure. NEP89 quenched the two films, and PET-MAD relaxed them, and then, with every mass set to 25 u, melted the middle of the stack at 5000 K, held it at 3200 K for 4.5 ps, cooled it to 1400 K in 9 ps and then to 100 K, and relaxed it. r²SCAN at 500 eV (PAW, Γ point, dipole correction) then relaxed it for up to 12 steps, towards 0.12 eV/Å. Atoms tagged 0 stayed where the potentials put them, and those tagged 2 moved as one body. The undoped stacks' and crystalline oxides' values were calculated beforehand in the DFT code, with the same PAW files. A threshold shift is the vacuum step of a blank, which is the same stack with a layer of HfO₂, less this stack's.", "check_against_measurements": "This method missed its check: for six elements, differences between mean shifts were 0.32 V off, where 0.25 was allowed and predicting no change gives 0.44. That supports a large change's direction, and not its size. The other quantities are unchecked. No measured shift was compared for Ga.", "limits": "There is no silicon channel, gate metal or fixed charge, and the layer was put at the interface by hand. The potentials have no explicit long-range electrostatics. PET-MAD's energies favour large dipoles more than r²SCAN's do, so it probably exaggerates differences between layers. The slab's free faces can set its gap. The melt's height is fixed by an assumed volume for each oxide, which the added thickness mostly repeats.", "note": "This is one small glass. Its step scatters from glass to glass by 0.6 to 1.2 V, depending on the layer, so only the mean of many is a prediction. A state's shares are as the DFT code divides it among the atoms, and another division would give other shares.", "zero_of_the_shifts": "The blank only adds HfO₂ to HfO₂, which should shift nothing, yet its vacuum step lies 0.26 ± 0.05 V from that of the stack with no layer, for an unknown cause. So the zero of these shifts is unsure by about that much, and those from the blank were mostly more negative than the measured ones.", "threshold_shift_of_all_cells_V": {"mean": 0.137, "standard_error": 0.067, "cells": 128, "mean_from_the_stack_with_no_layer": 0.402}, "r2SCAN": {"vacuum_step_hafnia_less_silica_eV": -2.299, "slab_gap_eV": 3.986, "highest_filled_state_shares": {"Si": 0.02, "O": 0.94, "Hf": 0.03, "Ga": 0.01}, "lowest_empty_state_shares": {"Si": 0.08, "O": 0.56, "Hf": 0.09, "Ga": 0.27}, "threshold_shift_V": -0.006, "largest_force_left_eV_per_angstrom": 0.104, "dopants": {"Ga": {"effective_coordination_number": 3.88, "oxygen_bond_angstrom": 1.864, "share_of_its_oxygens_on_Si": 0.63, "share_of_its_oxygens_on_Hf": 0.44}}, "Si_O_Si_bridges": 38, "oxygens_on_one_Si": 20, "O_O_bonds": 0}, "structure_from_the_learned_potentials": {"cell_angstrom": [10.5, 10.5, 29.0], "elements": "Si O Si Si Si O O Si O O Si O O O O O Si O Si O O O O Si O Si Si O O O O Si O O O Si Si Si O O O Si Si Si Si O Si O O O O O O Si O O Si O O O O O O O O O Si O O Si O O Hf Hf O O O O Hf O Hf O O O O O O O Hf O O O O Hf Hf O O O Hf Hf O O Hf Hf O O O Hf O O O O O O O Hf Hf O Hf O O O O O O O O Hf O Hf O Hf Hf O O Hf O Hf O Hf O Hf Hf O O Ga Ga O Ga O Ga O O Ga O O Ga Ga O O O Ga O O", "tags": "00010100000110000111010101100011010000111011011010101100001101001110101121222121112211121121222212212221221122112221221111221112121121122122111111111111111111111111", "positions_angstrom": [[4.517, 4.554, 6.399], [3.075, 4.313, 7.093], [4.161, 9.939, 6.416], [6.188, 8.748, 12.29], [8.043, 7.101, 6.482], [4.399, 0.716, 10.4], [4.951, 3.144, 5.743], [3.866, 0.668, 8.897], [1.1, 3.578, 8.759], [8.564, 9.489, 8.848], [5.426, 1.963, 6.76], [8.12, 0.832, 10.924], [0.77, 2.324, 12.741], [9.339, 2.092, 8.488], [1.422, 2.11, 6.652], [8.844, 5.83, 5.886], [1.598, 0.598, 7.233], [4.64, 8.81, 12.866], [4.333, 1.724, 11.657], [6.708, 9.143, 10.77], [9.036, 8.365, 6.544], [4.11, 5.86, 11.664], [6.899, 2.22, 7.325], [1.261, 7.446, 15.974], [2.257, 0.732, 8.711], [5.741, 5.94, 11.424], [8.181, 9.806, 10.397], [7.51, 6.721, 7.98], [4.508, 1.939, 8.114], [8.569, 0.456, 6.591], [1.073, 10.098, 12.631], [10.096, 9.392, 12.713], [5.689, 4.797, 7.506], [6.485, 4.596, 11.827], [2.621, 10.382, 6.197], [6.006, 6.187, 8.278], [9.541, 4.578, 6.601], [8.461, 1.982, 7.106], [6.448, 7.127, 12.288], [5.86, 6.167, 9.846], [9.41, 9.146, 11.274], [9.264, 9.726, 7.381], [3.242, 4.532, 11.989], [6.552, 5.457, 15.317], [1.624, 3.633, 7.206], [3.154, 1.15, 12.565], [1.683, 1.015, 13.164], [5.227, 0.574, 5.945], [7.019, 9.73, 13.276], [0.638, 4.596, 6.342], [1.677, 4.609, 11.544], [5.017, 7.252, 7.558], [9.349, 0.056, 13.638], [3.394, 0.674, 15.565], [9.304, 4.631, 8.235], [4.519, 5.859, 5.408], [5.155, 7.275, 5.931], [0.322, 10.137, 7.425], [10.038, 7.963, 13.457], [10.108, 3.448, 15.943], [6.736, 7.377, 5.547], [5.714, 0.067, 17.626], [4.384, 8.617, 5.51], [4.37, 9.854, 8.056], [1.988, 0.934, 14.78], [9.919, 3.545, 10.735], [0.388, 3.759, 12.027], [8.979, 3.137, 6.084], [3.31, 4.437, 16.386], [10.008, 3.449, 9.12], [3.919, 3.242, 11.248], [10.087, 4.635, 13.193], [3.637, 2.814, 22.071], [7.269, 3.961, 18.332], [8.88, 1.403, 21.586], [3.639, 1.441, 23.546], [1.89, 3.932, 21.769], [5.659, 2.684, 17.768], [0.138, 2.817, 22.067], [7.086, 2.63, 19.978], [5.491, 1.3, 19.435], [3.432, 0.948, 17.153], [5.385, 1.403, 21.585], [3.635, 6.701, 23.517], [9.223, 4.998, 18.437], [0.228, 7.548, 19.814], [1.919, 9.865, 18.302], [1.892, 9.188, 21.757], [5.352, 6.67, 19.477], [7.216, 0.068, 19.581], [7.137, 4.262, 23.59], [3.643, 2.479, 19.855], [3.634, 4.259, 23.592], [0.14, 8.071, 22.038], [5.385, 5.41, 23.155], [8.886, 3.928, 21.775], [8.739, 2.546, 18.012], [3.643, 9.497, 23.576], [8.89, 0.147, 23.163], [0.129, 8.988, 18.194], [5.385, 3.929, 21.78], [0.139, 4.262, 23.584], [7.14, 8.068, 22.042], [3.289, 3.751, 18.156], [0.136, 6.701, 23.509], [5.383, 6.656, 21.563], [1.657, 4.898, 18.767], [8.769, 6.565, 19.515], [5.394, 9.186, 21.76], [1.89, 6.661, 21.559], [6.764, 5.324, 16.9], [4.486, 5.053, 18.984], [7.134, 1.443, 23.547], [0.142, 9.499, 23.576], [0.139, 1.442, 23.537], [8.947, 1.177, 19.486], [3.641, 8.069, 22.039], [7.134, 6.702, 23.518], [8.723, 10.155, 15.585], [1.714, 7.431, 17.562], [5.377, 8.028, 17.95], [3.262, 4.337, 13.577], [8.881, 6.658, 21.56], [7.144, 9.498, 23.581], [5.956, 4.048, 14.766], [7.4, 8.892, 16.068], [0.062, 10.458, 19.71], [1.889, 5.41, 23.148], [8.076, 5.514, 14.602], [7.135, 2.815, 22.073], [0.08, 2.54, 19.91], [7.178, 9.082, 18.086], [8.887, 5.409, 23.15], [9.091, 10.353, 17.632], [7.131, 7.892, 19.9], [5.392, 0.147, 23.164], [1.893, 1.405, 21.584], [0.042, 3.588, 17.87], [8.89, 9.186, 21.758], [1.893, 0.147, 23.162], [3.93, 10.482, 19.643], [1.922, 1.059, 19.471], [3.857, 9.469, 17.911], [8.867, 7.842, 18.032], [4.695, 1.417, 14.98], [9.104, 3.602, 14.504], [5.93, 1.486, 16.303], [0.32, 6.225, 15.535], [3.608, 5.402, 14.96], [5.248, 6.514, 14.952], [7.692, 0.878, 12.699], [0.352, 8.855, 16.056], [7.609, 1.237, 15.671], [9.719, 6.329, 14.095], [3.735, 9.503, 15.702], [7.048, 5.407, 19.68], [1.909, 6.621, 19.427], [4.231, 8.182, 14.493], [3.49, 7.629, 19.792], [1.659, 2.396, 17.97], [2.672, 7.171, 15.013], [6.368, 3.394, 13.119], [8.063, 2.625, 13.373], [5.78, 1.786, 12.409]]}, "structure_after_r2SCAN": {"cell_angstrom": [10.5, 10.5, 29.0], "elements": "Si O Si Si Si O O Si O O Si O O O O O Si O Si O O O O Si O Si Si O O O O Si O O O Si Si Si O O O Si Si Si Si O Si O O O O O O Si O O Si O O O O O O O O O Si O O Si O O Hf Hf O O O O Hf O Hf O O O O O O O Hf O O O O Hf Hf O O O Hf Hf O O Hf Hf O O O Hf O O O O O O O Hf Hf O Hf O O O O O O O O Hf O Hf O Hf Hf O O Hf O Hf O Hf O Hf Hf O O Ga Ga O Ga O Ga O O Ga O O Ga Ga O O O Ga O O", "tags": "00010100000110000111010101100011010000111011011010101100001101001110101121222121112211121121222212212221221122112221221111221112121121122122111111111111111111111111", "positions_angstrom": [[4.517, 4.554, 6.399], [3.075, 4.313, 7.093], [4.161, 9.939, 6.416], [6.202, 8.547, 12.328], [8.043, 7.101, 6.482], [4.416, 0.602, 10.388], [4.951, 3.144, 5.743], [3.866, 0.668, 8.897], [1.1, 3.578, 8.759], [8.564, 9.489, 8.848], [5.426, 1.963, 6.76], [8.098, 0.681, 10.972], [0.73, 2.127, 12.671], [9.339, 2.092, 8.488], [1.422, 2.11, 6.652], [8.844, 5.83, 5.886], [1.598, 0.598, 7.233], [4.657, 8.62, 12.896], [4.314, 1.548, 11.678], [6.694, 9.002, 10.822], [9.036, 8.365, 6.544], [4.124, 5.674, 11.714], [6.899, 2.22, 7.325], [1.202, 7.131, 15.917], [2.257, 0.732, 8.711], [5.742, 5.776, 11.405], [8.156, 9.677, 10.402], [7.51, 6.721, 7.98], [4.508, 1.939, 8.114], [8.569, 0.456, 6.591], [1.038, 9.882, 12.53], [10.058, 9.199, 12.673], [5.689, 4.797, 7.506], [6.49, 4.408, 11.728], [2.621, 10.382, 6.197], [6.006, 6.187, 8.278], [9.541, 4.578, 6.601], [8.461, 1.982, 7.106], [6.466, 6.929, 12.311], [5.822, 6.123, 9.848], [9.365, 8.948, 11.243], [9.264, 9.726, 7.381], [3.236, 4.343, 11.989], [6.488, 5.195, 15.277], [1.624, 3.633, 7.206], [3.1, 0.958, 12.528], [1.619, 0.801, 13.097], [5.227, 0.574, 5.945], [7.062, 9.495, 13.35], [0.638, 4.596, 6.342], [1.677, 4.442, 11.533], [5.017, 7.252, 7.558], [9.351, -0.129, 13.617], [3.229, 0.371, 15.536], [9.304, 4.631, 8.235], [4.519, 5.859, 5.408], [5.155, 7.275, 5.931], [0.322, 10.137, 7.425], [9.924, 7.781, 13.451], [10.028, 3.165, 15.929], [6.736, 7.377, 5.547], [5.53, -0.31, 17.54], [4.384, 8.617, 5.51], [4.37, 9.854, 8.056], [1.853, 0.66, 14.719], [9.894, 3.478, 10.729], [0.385, 3.592, 12.005], [8.979, 3.137, 6.084], [3.213, 4.138, 16.35], [10.008, 3.449, 9.12], [3.928, 3.068, 11.249], [10.08, 4.44, 13.186], [3.444, 2.401, 22.001], [7.085, 3.601, 18.289], [8.687, 0.99, 21.515], [3.446, 1.028, 23.475], [1.697, 3.519, 21.698], [5.488, 2.314, 17.696], [-0.055, 2.404, 21.996], [6.899, 2.236, 19.908], [5.311, 0.904, 19.356], [3.255, 0.633, 17.131], [5.193, 0.99, 21.515], [3.442, 6.288, 23.446], [9.046, 4.631, 18.418], [0.059, 7.174, 19.722], [1.742, 9.5, 18.254], [1.699, 8.775, 21.687], [5.17, 6.267, 19.405], [7.033, -0.318, 19.493], [6.945, 3.849, 23.519], [3.464, 2.083, 19.791], [3.441, 3.846, 23.521], [-0.052, 7.659, 21.967], [5.193, 4.997, 23.085], [8.693, 3.516, 21.704], [8.548, 2.188, 17.93], [3.45, 9.085, 23.505], [8.698, -0.266, 23.093], [-0.059, 8.641, 18.086], [5.192, 3.516, 21.709], [-0.053, 3.849, 23.514], [6.947, 7.655, 21.971], [3.143, 3.338, 18.062], [-0.056, 6.288, 23.439], [5.19, 6.244, 21.493], [1.505, 4.518, 18.695], [8.586, 6.209, 19.446], [5.202, 8.773, 21.69], [1.697, 6.248, 21.489], [6.654, 5.003, 16.862], [4.361, 4.619, 18.912], [6.942, 1.031, 23.476], [-0.051, 9.086, 23.505], [-0.053, 1.03, 23.466], [8.745, 0.802, 19.387], [3.449, 7.656, 21.968], [6.942, 6.289, 23.447], [8.463, 9.76, 15.426], [1.658, 7.089, 17.502], [5.171, 7.643, 17.884], [3.209, 4.079, 13.562], [8.689, 6.245, 21.49], [6.951, 9.086, 23.51], [5.892, 3.81, 14.678], [7.173, 8.468, 15.981], [-0.146, 10.088, 19.597], [1.696, 4.997, 23.078], [8.016, 5.279, 14.582], [6.942, 2.402, 22.002], [-0.14, 2.168, 19.855], [6.982, 8.693, 17.986], [8.694, 4.996, 23.08], [8.877, 9.975, 17.485], [6.934, 7.51, 19.816], [5.2, -0.266, 23.094], [1.7, 0.992, 21.513], [-0.127, 3.236, 17.863], [8.697, 8.774, 21.688], [1.7, -0.266, 23.091], [3.761, 10.085, 19.57], [1.756, 0.678, 19.398], [3.66, 9.079, 17.837], [8.694, 7.48, 17.954], [4.524, 1.101, 14.941], [9.1, 3.394, 14.469], [5.774, 1.127, 16.235], [0.243, 5.932, 15.47], [3.555, 5.121, 14.949], [5.178, 6.249, 14.937], [7.679, 0.69, 12.738], [0.282, 8.522, 16.0], [7.417, 0.872, 15.538], [9.634, 6.121, 14.05], [3.562, 9.201, 15.656], [6.878, 5.034, 19.643], [1.734, 6.244, 19.343], [4.179, 7.899, 14.466], [3.315, 7.215, 19.752], [1.471, 2.03, 17.935], [2.607, 6.87, 14.957], [6.384, 3.217, 13.032], [8.054, 2.44, 13.349], [5.751, 1.574, 12.453]]}, "run_times": ["melt and quench of 2 cells with the learned potential PET-MAD, 64 runs (164 atoms): 2,658 to 6,344 s each on 4 vCPUs (AMD EPYC, Intel Xeon).", "r²SCAN relaxation, 128 runs (164 atoms): 89 to 1,094 s each on 16 vCPUs (AMD EPYC, Intel Xeon).", "HSE06 single point, 4 runs (164 atoms): 358 to 728 s each on 16 vCPUs (AMD EPYC, Intel Xeon)."]}